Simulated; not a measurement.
{"formula": "CaRu2P2", "space_group": "I4/mmm", "property": "Seebeck coefficient against doping and temperature", "of": {"carriers": "holes"}, "method": {"name": "Boltzmann equation at a constant relaxation time, on HSE06's bands with spin–orbit coupling, as our own script fitted them to its levels and r²SCAN's", "program": "The DFT code and BoltzTraP2 26.3.1", "known_error": "In our tests on five undoped semimetals at 300 K, it had the wrong sign in two, and missed the measured coefficients by 8 to 79 μV/K, while it gave another, Fe₂VAl, a false gap of about 1 eV. In later tests with the DFT code on ScAs and WSi₂, whose bands overlap by over 1 eV, it had the right signs, and missed their small coefficients by up to 7 μV/K. Our only test on a doped crystal whose bands overlap by over 0.1 eV in r²SCAN was Cu₃SbSe₄, which is really a semiconductor, and there it missed measured coefficients by up to 370 μV/K."}, "notes": ["Each mass is that of one parabolic band with as many holes and the same conductivity or Seebeck coefficient. Those are of the holes alone, and count the undoped crystal's own among them. The Seebeck mass is null where no such band was found.", "The values without an axis are for grains of all orientations side by side.", "While one sign of carrier conducts, the coefficient depends on how the relaxation time changes with energy, and not on its length. The second set of values has scattering in proportion to the density of states, which in doped crystals missed measurements by more, nearly always falling short, and sometimes had the wrong sign. Among undoped semimetals it had the measured sign in CoSi, NbP, NbAs, TaAs and ScAs, but on r²SCAN's bands not in Fe₂VAl.", "Doping only moves the Fermi level in the static crystal's bands, which is crude at 10²¹ per cm³. Phonon drag and polarons are left out, and whether the crystal can be so doped or so heated isn't calculated."], "caution": "Some of these results are doubtful; see the notes after them.", "structure": {"cell": {"a": 4.046, "c": 9.884}, "sites": [["Ca", "2a", 0, 0, 0], ["Ru", "4d", 0, 0.5, 0.25], ["P", "4e", 0, 0, 0.365]], "relaxed_in": "r²SCAN", "starting_structure": "a calculated one from the Materials Project"}, "values": {"net_doping_per_cm3": [1e+18, 1e+19, 1e+20, 1e+21], "seebeck_coefficient_microvolt_per_K": {"300 K": [-1, -1, -1, -1], "600 K": [-2, -2, -2, -2], "900 K": [-2, -2, -2, -3]}, "seebeck_coefficient_with_scattering_by_density_of_states_microvolt_per_K": {"300 K": [-2, -2, -2, -3], "600 K": [-4, -4, -5, -7], "900 K": [-7, -7, -8, -11]}, "seebeck_coefficient_by_axis_microvolt_per_K": {"a": {"300 K": [-1, -1, -1, -1], "600 K": [-2, -2, -2, -3], "900 K": [-3, -3, -3, -3]}, "c": {"300 K": [-1, -1, -1, -1], "600 K": [-1, -1, -1, -1], "900 K": [-2, -2, -2, -2]}}, "conductivity_over_relaxation_time_1e18_per_ohm_m_s": {"300 K": [430, 430, 430, 420], "600 K": [430, 430, 430, 420], "900 K": [430, 430, 430, 420]}, "conductivity_over_relaxation_time_by_axis_1e18_per_ohm_m_s": {"a": {"300 K": [360, 360, 360, 350], "600 K": [360, 360, 360, 350], "900 K": [360, 360, 360, 350]}, "c": {"300 K": [560, 560, 560, 560], "600 K": [560, 560, 560, 560], "900 K": [560, 560, 560, 560]}}, "undoped_seebeck_coefficient_microvolt_per_K": {"300 K": -1, "600 K": -2, "900 K": -2}, "undoped_seebeck_coefficient_with_scattering_by_density_of_states_microvolt_per_K": {"300 K": -2, "600 K": -4, "900 K": -7}, "undoped_seebeck_coefficient_by_axis_microvolt_per_K": {"a": {"300 K": -1, "600 K": -2, "900 K": -3}, "c": {"300 K": -1, "600 K": -1, "900 K": -2}}, "undoped_conductivity_over_relaxation_time_1e18_per_ohm_m_s": {"300 K": 430, "600 K": 430, "900 K": 430}, "undoped_conductivity_over_relaxation_time_by_axis_1e18_per_ohm_m_s": {"a": {"300 K": 360, "600 K": 360, "900 K": 360}, "c": {"300 K": 560, "600 K": 560, "900 K": 560}}, "undoped_carriers_of_each_sign_per_cm3": {"300 K": 4.9e+21, "600 K": 4.9e+21, "900 K": 4.9e+21}, "fermi_level_below_the_valence_band_top_eV": {"300 K": [1.42, 1.42, 1.43, 1.5], "600 K": [1.42, 1.42, 1.43, 1.5], "900 K": [1.42, 1.42, 1.42, 1.49]}, "conductivity_mass_in_electron_masses": {"300 K": [0.58, 0.58, 0.59, 0.62], "600 K": [0.59, 0.59, 0.59, 0.62], "900 K": [0.59, 0.59, 0.59, 0.63]}, "seebeck_mass_in_electron_masses": {"300 K": [null, null, null, null], "600 K": [0.32, 0.32, 0.32, 0.31], "900 K": [0.33, 0.33, 0.33, 0.34]}, "overlap_of_these_bands_eV": 2.77}, "ground_state": {"method": "r²SCAN", "program": "dft", "energy_above_hull_meV_per_atom": 0, "magnetic_order": "none"}, "notes_on_the_results": {"notes": ["The bands are r²SCAN's, corrected by a fit to HSE06's own levels at 80 k-points. Near the edges the fit misses a point that is left out of it by about 12 meV, on average.", "The bands have an overlap of 2.77 eV, against an overlap of 2.40 eV in r²SCAN with spin–orbit coupling. A narrow gap or an overlap can change much with the method, and these results with it.", "Within 0.3 eV of their top, the valence bands have maxima at a point near k = (0.15, 0.15, 1) (4 valleys) and at a point near k = (0.21, 0, 1) (4 valleys, 0.12 eV lower). Here k is in the reciprocal axes of the conventional cell. Valleys with a barrier of under 15 meV between them count as one.", "BoltzTraP2 interpolated the bands from 817 k-points that symmetry leaves distinct, and misses further points in and around the overlap by about 5 meV.", "If the real crystal has a gap, even HSE06 may leave it too narrow or closed, since the structure was relaxed without one, which can move the bonds that set it.", "The undoped crystal's own electrons and holes change the coefficient by 10 μV/K or more up to 10²¹ per cm³ at 300 K, up to 10²¹ at 600 K and up to 10²¹ at 900 K, and the second set's often at heavier doping and lower temperature too. Those values, of which some even have their sign reversed, hang on the overlap, and on giving electrons and holes the same relaxation time.", "The undoped values hang on the overlap, and the coefficient above all on the assumption that electrons and holes have the same relaxation time.", "No doping that was calculated gives the coefficient the carriers' own sign, so they have no power factor."]}, "run_times": {"this_property": ["r²SCAN+SOC single point with band energies, 10 runs (5 atoms, 600 k-points): from 8 s (bands at 60 k-points) to 16 s (bands at 139 k-points) on 16 vCPUs (AMD EPYC), summing to 1.9 min.", "r²SCAN+SOC single point with band energies (5 atoms, 600 k-points, bands at 12 k-points): 18 s on 4 vCPUs (AMD EPYC).", "Gaussian-process model of a hybrid's correction to the bands, 4 runs: 2 s each on 4 vCPUs (AMD EPYC), summing to 8 s.", "HSE06+SOC single point with band energies, 3 runs (5 atoms, 75 k-points, light settings): from 3.2 min (bands at 20 k-points) to 5.1 min (bands at 28 k-points) on 16 vCPUs (AMD EPYC), summing to 12 min.", "BoltzTraP2, band interpolation and Boltzmann transport (5 atoms, 9 bands, 817 irreducible k-points): 51 s on 4 vCPUs (AMD EPYC).", "BoltzTraP2, band interpolation and search for valleys (5 atoms, 9 bands, 817 irreducible k-points): 41 s on 4 vCPUs (AMD EPYC).", "Together these used 3.8 vCPU-hours."]}}